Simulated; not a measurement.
{"formula": "Sr2FeReO6", "space_group": "C2/m", "property": "orbital make-up of the electronic states", "method": {"name": "r²SCAN+U (U = 2.5 eV on Fe), with Löwdin's projections of the states", "program": "our DFT code", "known_error": "In our tests on eleven compounds of Cr to Ni, VASP's U, which acts on other orbitals than our DFT code's, gave the d states 1 to 9 points more of the valence edge, in one made the lowest empty state another band's, and moved the d states' centre up by up to 0.4 eV and the anion's p down by up to 0.6 in the five where those were compared, while another choice of orbitals often changes a share by 10 to 60% of itself."}, "notes": ["Our DFT code projects the states on free atoms' orbitals, made orthogonal by Löwdin's method, and our own script averages over energy, so counts and shares are approximate.", "A shell's centre is the mean energy of the middle 80% of its filled states, over all its element's atoms, and its marks are the means around their 10% and 90% points. Its count includes its share of the bonds, so a formally empty shell has one too.", "What a shell has below the lowest energy that is counted, as in the 2s bands of N, O and F, is left out, so its count can be short.", "Energies are from the Fermi level, and states are counted down to −12 eV. A shell may have gaps between its marks, so its centre is a mean and needn't be a level. Weight in a distant band can pull a mark far out, and the centre too.", "The U lowers the filled states of the shell that it acts on and raises the empty ones, so these figures depend on its size.", "Densities of states are of both spins, and are converged to about 5%, except beside narrow peaks and in dips. Those at the Fermi level are averaged over about 0.1 eV, so beside a steep edge they take in its tail.", "The rest of the states lies in shells that aren't named, such as most elements' outer s, or in no orbital, as between the atoms. Most metals' empty p shells aren't projected on, so their neighbours' counts and shares take in part of that weight.", "The empty d shell of Sr is projected on for the shares, and not for the counts.", "The d shell of Sr is wide enough to take in part of the neighbours' states, so its weight at the Fermi level can be too high.", "These states are calculated without spin–orbit coupling, which would split Re 5d.", "The remaining notes are on the crystal's structure and ground state.", "The magnetic orders were compared without spin–orbit coupling, which is strong on Re, and can change which is lowest.", "r²SCAN+U can choose the wrong magnetic order, or give one to a crystal that really has none.", "With a U, an order of the d orbitals can distort a crystal far more than it really does."], "caution": "The crystal's structure or ground state is in some doubt; see the notes after the results.", "structure": {"cell": {"a": 7.812, "b": 8.083, "c": 5.539, "beta": 134.62}, "sites": [["Sr", "4g", 0, 0.2487, 0], ["Fe", "2c", 0, 0, 0.5], ["Re", "2d", 0, 0.5, 0.5], ["O", "4h", 0, 0.2622, 0.5], ["O", "4i", 0.2148, 0, 0.4181], ["O", "4i", 0.3042, 0, 0.026]], "relaxed_in": "r²SCAN+U (U = 2.5 eV on Fe)", "starting_structure": "a calculated one from the Materials Project"}, "values": {"filled_shells": {"Fe 3d": {"electrons_per_atom": 6.1, "centre_eV": -4.48, "lower_mark_eV": -7.2, "upper_mark_eV": -1.0}, "Re 5d": {"electrons_per_atom": 4.1, "centre_eV": -6.26, "lower_mark_eV": -7.9, "upper_mark_eV": -0.7}, "O 2p": {"electrons_per_atom": 5.1, "centre_eV": -4.76, "lower_mark_eV": -7.4, "upper_mark_eV": -2.8}}, "states_at_the_fermi_level_per_eV_per_atom": 0.22, "mean_states_per_eV_per_atom_in_ranges_from_the_fermi_level": {"−1.5 to 0 eV": 0.13, "−0.3 to 0 eV": 0.24, "0 to 0.3 eV": 0.24, "0 to 1.5 eV": 0.33}, "shares_at_the_fermi_level_percent": {"Re 5d": 52, "O 2p": 36, "Fe 3d": 5, "Sr 4d": 3, "the rest": 4}, "states_at_the_fermi_level_per_eV_per_atom_of_its_element": {"Sr 4d": 0.036, "Fe 3d": 0.11, "Re 5d": 1.13, "O 2p": 0.13}}, "ground_state": {"method": "r²SCAN+U", "program": "our DFT code", "energy_above_hull_meV_per_atom": 0, "magnetic_order": "ferrimagnetic"}, "notes_on_the_results": {"notes": ["Within 1.5 eV of the Fermi level the density of states, per eV and atom and averaged over about 0.1 eV, is highest (0.55) at +0.90 eV. It stays above half of that from +0.28 to +1.28 eV. Within 1.5 eV of the Fermi level it is lowest (0.022) at −1.45 eV.", "The remaining notes are on the crystal's structure and ground state.", "The crystal's relaxation began in space group I4/m with 10 atoms in the primitive cell, and didn't keep that symmetry.", "The electrons with a U may settle in several states, and this is the lowest that a search found in this cell.", "The crystal comes out as a metal with its U, which suits insulators: a U favours moments, and an order of charges or orbitals that would open a gap can be missed."]}, "run_times": {"this_property": ["Our DFT code, r²SCAN+U single point with density of states, 2 runs (10 atoms, 9×9×9 k-mesh, 16×16×16 k-mesh for the density of states, spin-polarised): 1.7 min each on 16 vCPUs (AMD EPYC).", "Of these, the runs added for the analysis of the shells (methods run: r²SCAN+U) used 27 vCPU-minutes.", "Of these, the runs added for the analysis of the Fermi level (methods run: r²SCAN+U) used 27 vCPU-minutes.", "A calculation may also rest on runs that weren't added for it."]}}